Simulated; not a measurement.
{"formula": "Mg2MnSc3S8", "space_group": "C2/m", "property": "refractive index and optical absorption", "method": {"name": "r²SCAN by independent particles, moved to HSE06's gap, without excitons, local fields, phonons or spin–orbit coupling", "program": "dft", "known_error": "We have no test on magnets, and in our tests on 54 other crystals with direct gaps over 1.2 eV, it missed the refractive index measured below the gap by 3% on average."}, "notes": ["HSE06 can hold up moments and open a false gap in a compound that is really a metal, as many with one d electron or a mixed valence are.", "The onsets share the error of HSE06's gap. In our tests on 44 magnetic insulators of 3d metals, HSE06 missed the measured gap, mostly an edge of absorption, by 0.7 eV on average, and was usually too wide.", "Coordinates of k are in the reciprocal axes of the conventional cell.", "The remaining notes are on the crystal's structure and ground state.", "r²SCAN can choose the wrong magnetic order, or give one to a crystal that really has none."], "caution": "Some of these results are doubtful; see the notes after them.", "values": {"refractive_index_at_long_wavelengths": 2.74, "electronic_permittivity": 7.52, "refractive_index_at_589_nm": 2.28, "refractive_index_at_589_nm_by_polarisation": {"at 5° from a": 2.09, "along b": 2.27, "nearly perpendicular to the ab plane": 2.47}, "birefringence_at_long_wavelengths": 0.272, "birefringence_at_589_nm": 0.38, "abbe_number": null, "onset_of_direct_absorption_at_1_per_μm_eV": 1.05, "onset_above_band_gap_eV": 0.2, "onset_of_direct_absorption_at_10_per_μm_eV": 1.19, "direct_absorption_at_589_nm_per_μm": 8.2, "efficiency_of_an_ideal_solar_cell_0.5_μm_thick_by_direct_absorption_percent": 23.3}, "structure": {"cell": {"a": 13.059, "b": 7.425, "c": 7.379, "beta": 124.17}, "sites": [["Mg", "4i", 0.3777, 0, 0.6321], ["Mn", "2a", 0, 0, 0], ["Sc", "2c", 0, 0, 0.5], ["Sc", "4e", 0.25, 0.25, 0], ["S", "4i", 0.2372, 0, 0.748], ["S", "4i", 0.2495, 0, 0.2358], ["S", "8j", 0.009, 0.2274, 0.7747]], "relaxed_in": "r²SCAN", "starting_structure": "a calculated one from the Materials Project"}, "ground_state": {"method": "r²SCAN", "program": "dft", "energy_above_hull_meV_per_atom": 33, "magnetic_order": "ferromagnetic"}, "notes_on_the_results": {"notes": ["Every transition is moved up by 0.66 eV, which makes the least direct gap 1.05 eV, as in HSE06. The band gap in HSE06 is 0.85 eV, and without phonons nothing is absorbed between the two.", "The transition across r²SCAN's least direct gap, at a point near k = (0, 0.5, 0.5), is weak: its Kane energy 2|p|²/m is 0.70 eV, as a mean over polarisations. No transition at that point up to 3.0 eV higher has a mean Kane energy of 1 eV.", "Some polarisation reaches 1 per μm at 1.05 eV, and at 1.21 eV all of them do, a spread of 0.16 eV. The first polarisation lies at 21° from a and the last at 18° from c, 85° apart.", "Up to 8 eV, the mean ε₂, smoothed, has peaks of 5.9 at 1.3 eV, 1.7 at 2.0 eV, 6.6 at 3.8 eV and 9.1 at 6.1 eV.", "Light of 589 nm lies above the direct gap, so the index there is the real part of a complex one, which we haven't tested and which can change fast with the wavelength. The mean index rises by 0.0285 from 656 to 486 nm, for an Abbe number of 44.8, which doesn't count, since the crystal absorbs at or near those wavelengths.", "Sunlight (AM1.5G) offers 52.3 mA/cm² above the band gap of 0.85 eV, of which a film 500 nm thick on a mirror, with no reflection at its front, absorbs 45.0 by direct transitions. With only the radiative loss of a perfect absorber with that gap, a film's efficiency would be 23.3%. That is as uncertain as the absorption near the edge.", "The shift exceeds the gap that it corrects, so the strength of the absorption near the edge is uncertain. Where that absorption is strong, the index is uncertain too, even at long wavelengths. In a magnet one shift for all transitions is crude, and those within an ion's own shell, which colour many such crystals, are missing.", "The remaining notes are on the crystal's structure and ground state.", "The crystal's relaxation began in space group R-3m with 14 atoms in the primitive cell, and didn't keep that symmetry.", "Calculated moments can open a gap as narrow as this crystal's in one that is really a metal, as r²SCAN's do in TaSe₂, though a real gap may also be wider."]}, "run_times": {"this_property": ["HSE06 single point with band energies (14 atoms, 3×3×3 k-mesh, bands at 6 k-points, spin-polarised): 50 s on 16 vCPUs (AMD EPYC).", "PBEsol+U single point, 2 runs (14 atoms, 2×2×2 k-mesh, spin-polarised): 7 to 9 s each on 4 vCPUs (AMD EPYC).", "PBEsol+U search for the lowest filling of the orbitals (14 atoms, 2×2×2 k-mesh, spin-polarised, light settings): 7 s on 4 vCPUs (AMD EPYC).", "HSE06 single point with band energies (14 atoms, 3×3×3 k-mesh, bands at 6 k-points, spin-polarised): 3.4 min on 16 vCPUs (AMD EPYC).", "r²SCAN single point with independent-particle optics, 2 runs (14 atoms, 5×5×5 k-mesh, spin-polarised): 34 s (1 k-point for the optics, 38 empty bands) and 8.0 min (77 empty bands) on 16 vCPUs (AMD EPYC).", "Together these used 3.4 vCPU-hours."]}}